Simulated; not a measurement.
{"formula": "In5As3S3", "space_group": "Pmm2", "property": "surface energy and band edges", "of": {"face": "(1 1 0)", "terminations": ["As, with In at 0.70 Å beneath it as cut", "S, with In at 0.67 Å beneath it as cut"]}, "method": {"name": "r²SCAN+rVV10 on a slab", "program": "dft"}, "notes": ["The cut isn't flat, but goes round some atoms.", "The cut breaks 5.1 In–As (2.60 to 2.63 Å) and 2.6 In–S (2.56 Å) bonds per nm², for the two new faces together.", "The slab's two sides differ, so its energy and stress are their means, and any pair of numbers is in the order of the terminations.", "The slab is bare and stoichiometric. A learned potential (PET-OMat) chose its cut."], "caution": "Some of these results are doubtful; see the notes after them.", "structure": {"cell": {"a": 4.167, "b": 12.451, "c": 5.933}, "sites": [["In", "1a", 0, 0, 0], ["In", "2g", 0, 0.3485, 0.0274], ["In", "2h", 0.5, 0.1768, 0.5052], ["As", "1c", 0.5, 0, 0.2634], ["As", "2g", 0, 0.1779, 0.7669], ["S", "1b", 0, 0.5, 0.7775], ["S", "2h", 0.5, 0.3461, 0.2776]], "relaxed_in": "r²SCAN+rVV10", "starting_structure": "a calculated one, made by putting other elements into a structure from the Materials Project or the Crystallography Open Database and relaxing it with the learned potential PET-OMat", "slab": {"atoms": 55, "thickness_A": 19.8, "surface_cell": {"a": 5.93, "b": 13.13, "gamma": 90.0}}}, "values": {"mean_surface_energy_J_per_m2": null, "ionisation_energy_eV": null, "electron_affinity_eV": null}, "ground_state": {"method": "r²SCAN+rVV10", "program": "dft", "energy_above_hull_meV_per_atom": 55, "magnetic_order": "none"}, "notes_on_the_results": {"notes": ["As cut, the slab has an electric field inside, from a polar cut or from charge that passes between its sides, and it wasn't relaxed. Another termination of this face needn't have one. Such a field tilts a slab's levels, and makes its energy depend on its thickness. So its figures are unreliable, and none is given as a value.", "The remaining notes are on the crystal's structure and ground state.", "At its size, the gap in r²SCAN+rVV10 is typically 20 to 40% too narrow, by our tests, and can be under half the real one."], "on_the_method": {"known_error": "None applies, since it gives no value."}}, "run_times": {"this_property": ["The learned potential PET-OMat, first guess at the structure, which DFT may not use (11 atoms): 7 s on 4 vCPUs (Intel Xeon).", "The learned potential PET-OMat, screening and relaxations of candidate slabs, 5 runs (at most 128 atoms): from 42 s (1 face) to 7.1 min (13 faces) on 16 vCPUs, summing to 13 min.", "r²SCAN+rVV10 single point, 25 runs: from 16 s (22 atoms, 35 k-points, cell with vacuum) to 4.5 min (55 atoms, 50 k-points, cell with vacuum) on 16 vCPUs (AMD EPYC), summing to 43 min.", "r²SCAN+rVV10 single point, 2 runs (11 atoms): 11 s (12 k-points, cell with vacuum) and 25 s (135 k-points) on 4 vCPUs (AMD EPYC).", "r²SCAN+rVV10 single point, 4 runs: from 11 s (11 atoms, 105 k-points) to 45 s (22 atoms, 81 k-points) on 4 vCPUs, summing to 1.9 min.", "r²SCAN+rVV10 relaxation in a fixed cell (11 atoms, 24 k-points, cell with vacuum, 6 steps): 31 s on 4 vCPUs (AMD EPYC).", "r²SCAN+rVV10 relaxation in a fixed cell, 3 runs (cell with vacuum): from 29 s (22 atoms, 24 k-points, 5 steps) to 4.4 min (110 atoms, 4 k-points, 9 steps) on 16 vCPUs (AMD EPYC), summing to 6.3 min.", "r²SCAN+rVV10 single point with band energies, 2 runs (cell with vacuum): 36 s (22 atoms, 35 k-points, bands at 33 k-points) and 6.4 min (110 atoms, 9 k-points, bands at 12 k-points) on 16 vCPUs (AMD EPYC).", "r²SCAN+rVV10 single point with band energies (11 atoms, 64 k-points, bands at 1 k-point): 14 s on 4 vCPUs (AMD EPYC).", "HSE06 single point with band energies (11 atoms, 64 k-points, bands at 1 k-point): 29 s on 16 vCPUs (AMD EPYC).", "HSE06 single point, 2 runs (cell with vacuum): 20 s (11 atoms, 12 k-points) and 6.4 min (66 atoms, 4 k-points) on 16 vCPUs (AMD EPYC).", "Together these used 21 vCPU-hours.", "These runs were for 9 cuts of its faces together."]}}